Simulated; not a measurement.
{"formula": "VS2", "space_group": "R-3m", "property": "magnetic ground state among collinear orders", "method": {"name": "r²SCAN+rVV10", "program": "dft", "known_error": "On metals of V to Ni other than oxides and halides in our tests, it told rightly whether a magnet has a net moment or is an antiferromagnet in 82 of 96, made strong magnets' net moments 14% too large on average, and gave moments to 13 of 22 that have no magnetic order. Its competing phases and elements may have used any of our builds. Put on one zero, their energies agreed within 0.13 meV per atom in nine of ten, but about one magnetic run in fifty ended in another state."}, "notes": ["The moments are spins alone, and a site's is that within a sphere whose radius is about 0.4 of its atom's shortest bond.", "The polarisation is averaged over about 0.1 eV.", "Moments that are too large can reverse the polarisation's sign, as they do in iron.", "In our tests, without rVV10, r²SCAN made most magnetic metals' net moments too large, a few by over half. A weak moment can be several times too large, and even a large one may not be real."], "caution": "Some of these results are doubtful; see the notes after them.", "structure": {"cell": {"a": 3.247, "c": 17.826}, "sites": [["V", "3a", 0, 0, 0], ["S", "6c", 0, 0, 0.2533]], "relaxed_in": "r²SCAN+rVV10", "starting_structure": "a calculated one from the Alexandria database"}, "values": {"magnetic_order": "ferromagnetic", "kind_of_order_is_decided_in_this_method": false, "net_moment_μB_per_formula_unit": 0.99, "magnetisation_T": 0.21, "site_moments_μB": {"V": 1.03, "S": -0.1}, "list_of_orders": [{"order": "parallel spins", "energy_meV_per_magnetic_atom": 0}, {"order": "spins opposed in none of the V–V pairs at 3.24 Å, none at 5.62 Å and all at 6.23 Å", "energy_meV_per_magnetic_atom": 3.1}, {"order": "spins opposed in 1/3 of the V–V pairs at 3.24 Å, 2/3 at 5.62 Å and 1/6 at 6.23 Å", "energy_meV_per_magnetic_atom": 40}, {"order": "spins opposed in 2/3 of the V–V pairs at 3.24 Å, 1/3 at 5.62 Å and 2/3 at 6.23 Å (0.8 μB on V)", "energy_meV_per_magnetic_atom": 52}]}, "ground_state": {"method": "r²SCAN+rVV10", "program": "dft", "energy_above_hull_meV_per_atom": 34}, "notes_on_the_results": {"notes": ["By their coarse meshes of k-points, the list's energies can be several meV off.", "Another structure of this formula, one from the Materials Project in space group P6_3/mmc, lies 20 meV per atom below the crystal.", "The magnetic order is undecided, since the lowest states are too close to rank with confidence. One of them has opposed spins and no net moment, and the values are for another.", "This is the lowest state found from 12 collinear starts. The list's distances and energies, per V, are from rougher runs with fewer k-points, on the structure relaxed from parallel spins. With the two compared states relaxed and with the full k-points, the best other state of short period lies 2.6 meV per V higher. An order that turns over less often, as with two layers up and two down, or unevenly, as with one spin in four, lies closer to parallel spins, at +1.7 meV per V with the full k-points, but isn't counted as the best other state. The list leaves out further states, from +53 up.", "The V ions lie on a symmetry axis and, by a rough count from the net moment, may have their d level partly filled, and no run started from a Jahn–Teller distortion that alternates from ion to ion. So r²SCAN+rVV10 could have missed a gap that needs such a distortion, or an order of the orbitals or charges.", "The ground state's bands, in r²SCAN+rVV10, touch or overlap only slightly, and that functional can close a real gap."]}}